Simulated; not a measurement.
{"formula": "Cs2SiF6", "space_group": "Fm-3m", "property": "effective masses", "method": {"name": "r²SCAN without spin–orbit coupling or phonons, as the bare bands' conductivity masses, averaged over each edge's carriers at 300 K", "program": "Our DFT code and BoltzTraP2 26.3.1", "known_error": "We have no test on bands as narrow as its holes', whose masses depend strongly on the functional, and whose real carriers often hop as small polarons, while in our tests the electrons' masses of 12 semiconductors were 8% off HSE06's."}, "notes": ["The distance to the next band is the least at one k-point, among the states within 0.1 eV of the edge.", "Values are capped at 50 mₑ. A heavier mass is only rough, and the interpolation's noise can make it far too light.", "The remaining notes are on the crystal's structure and ground state.", "The gap of a halide in r²SCAN is typically 25 to 35% too narrow, by our tests."], "caution": "The crystal's structure or ground state is in some doubt; see the notes after the results.", "values": {"electron_mass_mₑ": 0.53, "electron_density_of_states_mass_mₑ": 0.53, "effective_density_of_conduction_states_at_300_K_per_cm3": 9.6e+18, "conduction_bottom_at": "Γ", "distance_to_the_next_conduction_band_eV": 1.25, "hole_mass_mₑ": "over 50", "hole_density_of_states_mass_mₑ": "over 50", "valence_top_at": "Γ", "distance_to_the_next_valence_band_eV": 0.0}, "structure": {"cell": {"a": 8.885}, "sites": [["Cs", "8c", 0.25, 0.25, 0.25], ["Si", "4a", 0, 0, 0], ["F", "24e", 0.1913, 0, 0]], "relaxed_in": "r²SCAN", "starting_structure": "a measured one from the Crystallography Open Database"}, "ground_state": {"method": "r²SCAN", "program": "our DFT code", "energy_above_hull_meV_per_atom": 0, "magnetic_order": "none"}, "notes_on_the_results": {"notes": ["Holes, whose edge lies at Γ: 140 mₑ in all directions. Their density-of-states mass, with all bands and valleys, is 70 mₑ. Three bands meet at the edge.", "The remaining notes are on the crystal's structure and ground state.", "Only estimates put some other structures of this formula higher, so one may still be lower. They rest partly on a stored DFT result in VASP's r²SCAN, shifted by a fit to the scale of our DFT code's r²SCAN, and partly on a structure that a learned potential relaxed, and DFT didn't."]}, "run_times": {"this_property": ["Our DFT code, r²SCAN single point with band energies, 3 runs (9 atoms, 4×4×4 k-mesh): from 3 s (bands at 24 k-points) to 7 s (bands at 38 k-points) on 4 vCPUs, summing to 15 s.", "Our DFT code, r²SCAN single point with band energies, 2 runs (9 atoms, 4×4×4 k-mesh, bands at 320 k-points): 7 to 10 s each on 16 vCPUs (AMD EPYC).", "BoltzTraP2, band interpolation and Boltzmann transport (9 atoms, 4 bands, 58 irreducible k-points): 5 s on 4 vCPUs (AMD EPYC).", "Together these used 5.9 vCPU-minutes."]}}